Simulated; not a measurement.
{"formula": "NbCoRhZn", "space_group": "F-43m", "property": "Bader charges", "method": {"name": "r²SCAN, with Bader's analysis of the density", "program": "our DFT code", "known_error": "In our tests on over 100 crystals, our DFT code's and VASP's mean charges of an element differed by 0.01 e in the median, and by about 0.3 e at most, in perchlorates, where our DFT code's match a calculation with all the electrons."}, "notes": ["A Bader charge is not an oxidation state: in a salt it's usually smaller, and in an alloy it also counts how the atoms share the space.", "Our own script averages the atoms' charges, and gives any maximum of the density on a bond between two like atoms of a non-metal or metalloid to those atoms.", "Electrons between the atoms, as in an electride, count as an atom's unless the density has a maximum there.", "The remaining notes are on the crystal's structure and ground state.", "r²SCAN puts the magnetic metals Cr, Fe and Co too low in energy beside many of their compounds, so one that has been made can seem unstable, most of all where that element is among its competing phases.", "r²SCAN can give a metal moments that are too large, or that the real one lacks, and can choose the wrong order."], "structure": {"cell": {"a": 6.062}, "sites": [["Nb", "4a", 0, 0, 0], ["Co", "4c", 0.25, 0.25, 0.25], ["Rh", "4d", 0.75, 0.75, 0.75], ["Zn", "4b", 0.5, 0.5, 0.5]], "relaxed_in": "r²SCAN", "starting_structure": "a calculated one from the Open Quantum Materials Database"}, "values": {"mean_charges_e": {"Nb": 1.26, "Co": -0.29, "Rh": -1.12, "Zn": 0.14}, "mean_basin_volumes_Å3": {"Nb": 13.0, "Co": 13.0, "Rh": 17.9, "Zn": 11.8}}, "ground_state": {"method": "r²SCAN", "program": "our DFT code", "energy_above_hull_meV_per_atom": 25, "magnetic_order": "antiferromagnetic"}, "run_times": {"this_property": ["Our DFT code, r²SCAN single point with Bader charges (8 atoms, 768 k-points, spin-polarised): 3.0 min on 4 vCPUs (Intel Xeon)."]}}